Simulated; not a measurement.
{"formula": "Nb3SBr3Cl4", "space_group": "P3m1", "property": "one free layer's structure and bands, and the energy to peel it off the crystal", "method": {"name": "r²SCAN+rVV10", "program": "dft", "known_error": "In our tests its exfoliation energies lay within the wide scatter of measurements for three crystals and 35% under the one measurement for a fourth, the gaps of 11 monolayers were on average a fifth narrower than tunnelling spectra give on a substrate (which itself narrows them), and the ionisation energies of three dichalcogenides were within 0.15 eV of the usual values on a substrate, so that with the narrow gaps their affinities came out 0.4 to 0.6 eV too large, while wide-gap BN's ionisation energy was 1.5 eV too small."}, "notes": ["A layer's two faces differ, and the crystal's layers all point one way, so the free layer's energy includes that of the field across it, which the crystal lacks.", "The layer is polar, so its ionisation energies and affinities are for its lower face and then its upper one, by the heights in its structure.", "The layer's values leave out spin–orbit coupling.", "The shortest contact between the crystal's layers is S–Br.", "The layer was relaxed with about 14 Å of vacuum between its images, keeping its symmetry, and wasn't tested for distortions or unstable vibrations. Its cell is converged to about 0.3% by its stress, with any steps made between relaxations in fixed cells.", "The space group and the ground state are the bulk crystal's, as are the sizes of the errors in the later notes, though their warnings about the method hold for the layer too."], "caution": "Some of these results are doubtful; see the notes after them.", "structure": {"free_layer": {"layer_group_in_its_standard_setting": "p3m1", "cell": {"a": 6.915, "b": 6.915, "gamma": 120.0}, "columns": ["element", "x", "y", "height_Å"], "atoms": [["Nb", 0.2772, 0.1386, -0.002], ["Nb", 0.8614, 0.1386, -0.002], ["Nb", 0.8614, 0.7228, -0.002], ["S", 0.0, 0.0, -1.73], ["Br", 0.1701, 0.3402, 1.73], ["Br", 0.1701, 0.8299, 1.73], ["Br", 0.6598, 0.8299, 1.73], ["Cl", 0.0021, 0.5011, -1.301], ["Cl", 0.4989, 0.5011, -1.301], ["Cl", 0.4989, 0.9979, -1.301], ["Cl", 0.6667, 0.3333, 1.306]], "relaxed_in": "r²SCAN+rVV10"}, "bulk_crystal": {"cell": {"a": 6.915, "c": 6.214}, "sites": [["Nb", "3d", 0.1386, 0.8614, 0], ["S", "1a", 0, 0, 0.2768], ["Br", "3d", 0.8291, 0.1709, 0.7254], ["Cl", "1b", "1/3", "2/3", 0.7902], ["Cl", "3d", 0.4999, 0.5001, 0.2143]], "relaxed_in": "r²SCAN+rVV10", "starting_structure": "a calculated one, made by putting other elements into a structure from the Materials Project or the Crystallography Open Database and relaxing it with the learned potential PET-OMat"}}, "values": {"exfoliation_energy_meV_per_Å2": 17.7, "exfoliation_energy_meV_per_atom": 67, "layer_band_gap_eV": 0.97, "layer_gap_is_direct": true, "layer_valence_top_at": "M", "layer_conduction_bottom_at": "M", "layer_ionisation_energy_eV": [6.29, 5.19], "layer_electron_affinity_eV": [5.32, 4.22], "layer_step_in_vacuum_level_eV": 1.1, "layer_magnetic_order": "none", "layer_thickness_between_outermost_nuclei_Å": 3.46, "layer_strain_when_freed_percent": 0.0, "layer_spacing_in_the_crystal_Å": 6.21, "shortest_contact_between_layers_Å": 3.46}, "ground_state": {"method": "r²SCAN+rVV10", "program": "dft", "energy_above_hull_meV_per_atom": 19, "magnetic_order": "none"}, "notes_on_the_results": {"notes": ["Where the edges lie is less sure than the gap, since other valleys may come close.", "The layer's gap in HSE06 isn't given, since that is set up only for a layer with a gap of its own whose two faces' vacuum levels differ by under 0.5 eV.", "The remaining notes are on the crystal's structure and ground state.", "At its size, the gap in r²SCAN+rVV10 is typically 20 to 40% too narrow, by our tests, and can be under half the real one."]}, "run_times": {"this_property": ["r²SCAN+rVV10 single point, 6 runs (11 atoms): from 9 s (25 k-points, cell with vacuum) to 36 s (150 k-points) on 4 vCPUs, summing to 1.8 min.", "r²SCAN+rVV10 single point, 4 runs (11 atoms, 150 k-points): 12 to 16 s each on 16 vCPUs, summing to 54 s.", "r²SCAN+rVV10 relaxation in a fixed cell, 2 runs (11 atoms, 25 k-points, cell with vacuum, 5 steps): 8 to 12 s each on 16 vCPUs (AMD EPYC).", "r²SCAN+rVV10 single point with band energies, 2 runs (11 atoms, 16 k-points, cell with vacuum): 13 s (bands at 29 k-points) and 16 s (bands at 48 k-points) on 16 vCPUs (AMD EPYC).", "Together these used 35 vCPU-minutes."]}}